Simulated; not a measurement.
{"formula": "NbRh5Pt6", "space_group": "Immm", "property": "relaxed structure and formation energy", "method": {"name": "r²SCAN", "program": "dft", "known_error": "On alloys and other crystals with few anions or none in our tests, it missed measured formation enthalpies by 0.05 eV per atom and volumes by 1.5% on average. Its competing phases and elements may have used any of our builds. Put on one zero, their energies agreed within 0.13 meV per atom in nine of ten, but about one magnetic run in fifty ended in another state."}, "notes": ["A learned potential took the relaxation's first steps, and DFT finished it. No distortion of lower symmetry was looked for, except any that an order of spins or orbitals brings, so the crystal may be unstable against one.", "The values with spin–orbit coupling rest on a further run, with no atom moved. All the others leave it out.", "The hull is built from a list of measured and predicted phases of these elements, in the same method. Most of those were relaxed by a learned potential and then loosely by DFT, which in a few left the potential's cell as it was.", "In our tests the cohesive energies of 22 transition metals missed by 0.4 eV per atom on average, and a compound carries its elements' errors in proportion.", "The states at the Fermi level are averaged over about 0.1 eV.", "A label such as Rh1 counts that element's sites, in the structure's order.", "The formation energy is relative to bcc Nb, fcc Rh and fcc Pt.", "Our list of phases has no other structure of this formula, so none was compared."], "structure": {"cell": {"a": 3.88, "b": 7.848, "c": 11.639}, "sites": [["Nb", "2a", 0, 0, 0], ["Rh", "2d", 0.5, 0, 0.5], ["Rh", "4i", 0, 0, 0.3391], ["Rh", "4j", 0.5, 0, 0.1621], ["Pt", "4h", 0, 0.2531, 0.5], ["Pt", "8l", 0, 0.2487, 0.1677]], "relaxed_in": "r²SCAN", "before_relaxation": {"source": "a calculated one from the Alexandria database", "space_group": "Immm", "cell": {"a": 3.918, "b": 7.924, "c": 11.724}, "sites": [["Nb", "2a", 0, 0, 0], ["Rh", "2d", 0.5, 0, 0.5], ["Rh", "4i", 0, 0, 0.3386], ["Rh", "4j", 0.5, 0, 0.1627], ["Pt", "4h", 0, 0.2532, 0.5], ["Pt", "8l", 0, 0.2486, 0.1676]]}}, "values": {"formation_energy_eV_per_atom": -0.253, "energy_above_hull_meV_per_atom": 50, "cohesive_energy_eV_per_atom": 5.9, "band_gap_eV": 0.0, "states_at_fermi_level_per_eV_per_atom": 1.23, "unenhanced_sommerfeld_coefficient_mJ_per_K2_per_mol_of_atoms": 2.9, "density_g_per_cm3": 16.66, "volume_Å3_per_atom": 14.77, "magnetic_order": "none", "formation_energy_with_spin_orbit_eV_per_atom": -0.253, "band_gap_with_spin_orbit_eV": 0.0, "states_at_fermi_level_with_spin_orbit_per_eV_per_atom": 1.22, "dimensions_of_bonding": 3, "is_polar": false, "nearest_neighbours_Å": {"Rh–Pt": 2.7, "Rh–Rh": 2.7, "Nb–Rh": 2.71, "Pt–Pt": 2.73}, "neighbours": {"Nb": "4 Rh at 2.71 Å and 8 Pt (4 at 2.74 and 4 at 2.76 Å) [cuboctahedron]", "Rh1": "4 Rh at 2.70 Å and 8 Pt (4 at 2.77 and 4 at 2.78 Å) [cuboctahedron]", "Rh2": "4 Rh (2 at 2.70 and 2 at 2.83 Å) and 8 Pt (2 at 2.73, 4 at 2.77 and 2 at 2.79 Å) [cuboctahedron]", "Rh3": "8 Pt (2 at 2.70, 4 at 2.75 and 2 at 2.79 Å), 2 Nb at 2.71 Å and 2 Rh at 2.83 Å [cuboctahedron]", "Pt1": "6 Rh (2 at 2.70, 2 at 2.73 and 2 at 2.78 Å), 2 Nb at 2.74 Å and 4 Pt at 2.75 Å [cuboctahedron]", "Pt2": "4 Pt (2 at 2.73 and 2 at 2.75 Å), 7 Rh (2 at 2.75, 3 at 2.77 and 2 at 2.79 Å) and 1 Nb at 2.76 Å [cuboctahedron]"}, "shortest_distances_of_other_pairs_Å": {"Nb–Nb": 3.88}, "lowest_mixture_of_other_formulas": [{"formula": "NbRh2Pt6", "space_group": "P4_2/mnm", "share_of_atoms": 0.75, "formation_energy_eV_per_atom": -0.405, "structure_is_from": "Alexandria"}, {"formula": "Rh", "share_of_atoms": 0.25}], "energy_above_that_mixture_meV_per_atom": 50}, "notes_on_the_results": {"notes": ["No lower state came from starting with parallel or opposed spins. The first, coarse run had moments, which died in the relaxation."]}, "run_times": {"relaxation_and_ground_state": ["The learned potential PET-MAD, first guess at the structure, which DFT may not use (12 atoms): 14 s on 4 vCPUs (AMD EPYC).", "r²SCAN single point, 15 runs (12 atoms): from 32 s (189 k-points, light settings) to 2.0 min (189 k-points, spin-polarised, light settings) on 4 vCPUs (Intel Xeon), summing to 21 min.", "r²SCAN single point, 5 runs: from 16 s to 55 s (both of those: 24 atoms, 144 k-points, spin-polarised, light settings) on 16 vCPUs, summing to 2.8 min.", "r²SCAN relaxation, 2 runs (12 atoms, 288 k-points, spin-polarised, 5 steps): 51 to 65 s each on 16 vCPUs (Intel Xeon).", "r²SCAN single point with band energies (12 atoms, 288 k-points, bands at 192 k-points): 19 s on 16 vCPUs (Intel Xeon).", "r²SCAN single point with density of states (12 atoms, 135 k-points, 1,080-point k-mesh for the density of states): 19 s on 16 vCPUs (Intel Xeon).", "r²SCAN+SOC single point with density of states (12 atoms, 135 k-points, 1,080-point k-mesh for the density of states): 51 s on 16 vCPUs (Intel Xeon).", "Together these used 3.1 vCPU-hours."]}}